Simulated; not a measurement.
{"formula": "RhPdPtCu", "space_group": "P4mm", "property": "relaxed structure and formation energy", "method": {"name": "r²SCAN", "program": "dft", "known_error": "On alloys and other crystals with few anions or none in our tests, it missed measured formation enthalpies by 0.05 eV per atom and volumes by 1.5% on average. Its competing phases and elements may have used any of our builds. Put on one zero, their energies agreed within 0.13 meV per atom in nine of ten, but about one magnetic run in fifty ended in another state."}, "notes": ["A learned potential took the relaxation's first steps, and DFT finished it. No distortion of lower symmetry was looked for, except any that an order of spins or orbitals brings, so the crystal may be unstable against one.", "The values with spin–orbit coupling rest on a further run, with no atom moved and the spins started along c. All the others leave it out.", "The hull is built from a list of measured and predicted phases of these elements, in the same method. Most of those were relaxed by a learned potential and then loosely by DFT, which in a few left the potential's cell as it was.", "In our tests the cohesive energies of 22 transition metals missed by 0.4 eV per atom on average, and a compound carries its elements' errors in proportion.", "The states at the Fermi level are averaged over about 0.1 eV.", "Our list of phases has no other structure of this formula, so none was compared.", "The magnetic orders were compared without spin–orbit coupling, which is strong on Rh, and can change which is lowest.", "r²SCAN can give a metal moments that are too large, or that the real one lacks, and can choose the wrong order."], "values": {"formation_energy_eV_per_atom": -0.052, "energy_above_hull_meV_per_atom": 45, "cohesive_energy_eV_per_atom": 4.83, "band_gap_eV": 0.0, "states_at_fermi_level_per_eV_per_atom": 0.6, "unenhanced_sommerfeld_coefficient_mJ_per_K2_per_mol_of_atoms": 1.42, "density_g_per_cm3": 13.88, "volume_Å3_per_atom": 13.99, "magnetic_order": "ferromagnetic", "kind_of_order_is_decided_in_this_method": true, "net_moment_μB_per_formula_unit": 1.86, "formation_energy_with_spin_orbit_eV_per_atom": -0.048, "band_gap_with_spin_orbit_eV": 0.0, "states_at_fermi_level_with_spin_orbit_per_eV_per_atom": 0.68, "dimensions_of_bonding": 3, "is_polar": true, "nearest_neighbours_Å": {"Pd–Cu": 2.63, "Pt–Cu": 2.64, "Rh–Pt": 2.74}, "neighbours": {"Rh": "4 Pt at 2.74 Å, 4 Rh at 2.74 Å and 4 Pd at 2.74 Å [cuboctahedron]", "Pd": "4 Cu at 2.63 Å, 4 Pd at 2.74 Å and 4 Rh at 2.74 Å [cuboctahedron]", "Pt": "4 Cu at 2.64 Å, 4 Rh at 2.74 Å and 4 Pt at 2.74 Å [cuboctahedron]", "Cu": "4 Pd at 2.63 Å, 4 Pt at 2.64 Å and 4 Cu at 2.74 Å [cuboctahedron]"}, "shortest_distances_of_other_pairs_Å": {"Pd–Pt": 3.57, "Rh–Cu": 3.72}, "lowest_mixture_of_other_formulas": [{"formula": "Pd2PtCu", "space_group": "Cmmm", "share_of_atoms": 0.5, "formation_energy_eV_per_atom": -0.102, "structure_is_from": "Alexandria"}, {"formula": "PtCu", "space_group": "R-3m", "share_of_atoms": 0.25, "formation_energy_eV_per_atom": -0.184, "structure_is_from": "the Materials Project"}, {"formula": "Rh", "share_of_atoms": 0.25}], "energy_above_that_mixture_meV_per_atom": 45}, "structure": {"cell": {"a": 2.742, "c": 7.445}, "sites": [["Rh", "1a", 0, 0, 0], ["Pd", "1b", 0.5, 0.5, 0.2608], ["Pt", "1b", 0.5, 0.5, 0.7402], ["Cu", "1a", 0, 0, 0.4996]], "relaxed_in": "r²SCAN", "before_relaxation": {"source": "a calculated one from the Alexandria database", "space_group": "P4mm", "cell": {"a": 2.77, "c": 7.534}, "sites": [["Rh", "1a", 0, 0, 0], ["Pd", "1b", 0.5, 0.5, 0.2602], ["Pt", "1b", 0.5, 0.5, 0.7417], ["Cu", "1a", 0, 0, 0.5002]]}}, "notes_on_the_results": {"notes": ["The formation energy is relative to fcc Rh, fcc Pd (ferromagnetic in r²SCAN, unlike the real metal; the moments lower that metal by about 10 meV per Pd atom), fcc Pt and fcc Cu."]}, "run_times": {"relaxation_and_ground_state": ["The learned potential PET-MAD, first guess at the structure, which DFT may not use (4 atoms): 9 s on 4 vCPUs (AMD EPYC).", "r²SCAN single point, 13 runs: from 6 s (4 atoms, 588 k-points, light settings) to 44 s (16 atoms, 162 k-points, spin-polarised, light settings) on 4 vCPUs (Intel Xeon), summing to 3.3 min.", "r²SCAN single point, 5 runs (spin-polarised): from 16 s (16 atoms, 150 k-points, light settings) to 82 s (16 atoms, 1,156 k-points) on 16 vCPUs, summing to 4.0 min.", "r²SCAN relaxation (4 atoms, 726 k-points, spin-polarised, 5 steps): 27 s on 4 vCPUs (Intel Xeon).", "r²SCAN relaxation, 2 runs (4 atoms, spin-polarised, 5 steps): 13 s (3,888 k-points) and 15 s (4,624 k-points) on 16 vCPUs (AMD EPYC).", "r²SCAN single point, 2 runs (8 atoms, spin-polarised, light settings): 1.7 min (400 k-points) and 2.3 min (300 k-points) on 4 vCPUs (Intel Xeon).", "r²SCAN single point with band energies (4 atoms, 4,624 k-points, bands at 333 k-points, spin-polarised): 44 s on 16 vCPUs (Intel Xeon).", "r²SCAN single point with density of states (4 atoms, 3,200 k-points, spin-polarised): 19 s on 16 vCPUs (Intel Xeon).", "r²SCAN+SOC single point with density of states (4 atoms, 3,200 k-points): 20 s on 16 vCPUs (AMD EPYC).", "Together these used 2.1 vCPU-hours."]}}